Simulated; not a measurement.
{"material": "Ta(110) on SrHfO₃(001) (orthorhombic perovskite structure)", "family": "metal films on oxides and halides", "design": {"metal": "Ta(110)", "substrate": "SrHfO3(001)"}, "interface": "Ta(110) on SrHfO₃(001) (orthorhombic perovskite structure)", "metal_structure": "bcc", "model": "A clean film on a clean face, at 0 K. It is strained to a common cell with at least six of its atoms to a layer, and never to a smaller one or a multiple of that, even where the two lattices match, so it usually meets the face at many different sites. The work of adhesion is the work to part them, or twice the metal's surface energy if that is less. The contact angle follows from it by the Young–Dupré equation.", "method": "r²SCAN+rVV10 with PAW at 450 eV, in the DFT code. The learned potential PET-MAD searched for the face's reconstruction and the film's placing, and DFT relaxed the lowest that it found, with the ceramic's lower half held and the film's outer layers rigid. There is no dipole correction. Each material's crystal and surface energy, and an insulator's band edges, were calculated once beforehand, and aren't among this design's timed runs.", "check_against_measurements": {"summary": "The work of adhesion was compared with published wetting, mostly read at second hand (Harding 1970, Ogino 1973, Li 1992, Gladkikh 2015, and others). Nearly all is of liquid drops, whose works were divided by 0.78, the median ratio of the liquids' measured tensions to the calculated surface energies. On 46 pairs, changes were 0.73 J/m² off, against 0.84 for predicting none, but changes of substrate alone were no better than predicting none, and Fe, Co and Ni on silica came out about 1 J/m² too low. So the least change is supported only for a change of metal. A single contact angle, fitted to all pairs, does better, at 0.60. Pairs that reacted in the laboratory were left out, though some are allowed here, such as Ti on MgO. The angle was not scored, and the height and the barrier are unchecked. Three pairs that were found later, on Y₂O₃ and BaTiO₃, were missed by 0.4 to 0.6 J/m², and leave those figures nearly as they are. Only 16 of the listed crystals were compared, so the rest are unchecked, as are films of Sb, Bi and compounds.", "properties": {"work of adhesion": {"bar": "missed, with an error in a change of 0.73 J/m² where at most 0.45 was allowed, and 73% of signs right where 80% were needed", "least_change_taken_as_resolved": "0.8 J/m²"}}, "failed": {"a work of adhesion's change between two substrates": "an error in a change of 0.68 J/m², against a bar of 0.45 and 0.60 for predicting no change"}}, "caution": "Some of these results are doubtful; see the notes after them.", "work_of_adhesion_J_per_m2": 2.17, "work_to_part_J_per_m2": 2.17, "work_to_part_before_sides_relax_J_per_m2": 3.3, "work_to_part_by_PET_MAD_J_per_m2": 1.85, "given_back_as_sides_relax_J_per_m2": {"film": 0.32, "ceramic": 0.81}, "contact_angle_degrees": 104, "metal_surface_energy_J_per_m2": 2.86, "ceramic_surface_energy_mean_of_both_faces_J_per_m2": 1.63, "first_layer_above_highest_ceramic_atom_angstrom": 1.75, "first_layer_to_nearest_ceramic_atom": {"Ta–O": {"least_angstrom": 1.96, "mean_angstrom": 2.62, "film_atoms": 6, "film_atoms_near_the_least": 3, "near_means_within_angstrom": 0.35}, "Ta–Sr": {"least_angstrom": 3.25, "mean_angstrom": 3.65, "film_atoms": 6, "film_atoms_near_the_least": 3, "near_means_within_angstrom": 0.35}, "Ta–Hf": {"least_angstrom": 3.13, "mean_angstrom": 3.56, "film_atoms": 6, "film_atoms_near_the_least": 4, "near_means_within_angstrom": 0.35}}, "in_the_top_angstrom_of_a_cell_of_the_bare_face": "4 O, 2 Sr and 2 Hf", "area_angstrom2": 47.1, "film_principal_strains": [0.0128, 0.0083], "angle_as_laid_between_film_shortest_in_plane_bond_and_face_shortest_repeat_degrees": 0.0, "k_mesh": [5, 3, 1], "electron_barrier_with_HSE06_edges_eV": 1.46, "ceramic_HSE06_gap_on_its_mesh_eV": 5.88, "barrier_range_over_the_middle_atoms_eV": 0.41, "barrier_definition": "The bulk's HSE06 conduction edge, lined up on the electrostatic potential at the slab's middle atoms, less the slab's r²SCAN+rVV10 Fermi level. The range is the span of those atoms' line-ups. That span is between single sites of a thin, relaxed slab, and isn't the mean's error. In 173 test designs the innermost atoms alone moved the mean by at most about 0.25 eV.", "bulk_HSE06_and_r2SCAN_edges_seconds_on_16_CPUs": 79, "crystals": ["SrHfO₃ is indexed in Pnma, with a = 5.781 Å, b = 8.139 Å, c = 5.754 Å, as DFT relaxed it. It started from the Materials Project's entry mp-3378, which PET-MAD relaxed first."], "structure_relaxed_by_PET_MAD": {"cell_angstrom": [[5.781, 0.0, 0.0], [0.0, 8.139, 0.0], [0.0, 0.0, 30.55]], "elements": ["O", "O", "O", "Sr", "Hf", "Hf", "Sr", "O", "O", "O", "O", "O", "O", "Sr", "Hf", "Hf", "Sr", "O", "O", "O", "O", "O", "O", "Sr", "Hf", "Hf", "Sr", "O", "O", "O", "O", "O", "O", "Sr", "Hf", "Hf", "Sr", "O", "O", "O", "Ta", "Ta", "Ta", "Ta", "Ta", "Ta", "Ta", "Ta", "Ta", "Ta", "Ta", "Ta", "Ta", "Ta", "Ta", "Ta", "Ta", "Ta", "Ta", "Ta", "Ta", "Ta", "Ta", "Ta"], "positions_angstrom": [[3.882, 8.093, 5.5], [3.882, 4.115, 5.5], [0.201, 2.034, 6.038], [2.731, 6.104, 6.349], [5.54, 0.048, 6.476], [5.539, 4.021, 6.476], [2.749, 2.035, 6.189], [0.145, 6.104, 6.472], [1.655, 3.899, 7.608], [1.655, 0.17, 7.608], [4.643, 0.25, 8.194], [4.643, 3.819, 8.194], [3.046, 6.104, 8.876], [0.161, 2.034, 9.342], [2.835, 8.123, 9.261], [2.835, 4.086, 9.261], [5.63, 6.104, 9.324], [2.79, 2.035, 9.632], [1.257, 4.371, 10.546], [1.257, 7.838, 10.546], [4.128, 7.896, 10.98], [4.113, 4.322, 10.991], [5.712, 2.041, 11.818], [2.731, 6.13, 12.075], [5.772, 8.152, 12.194], [5.753, 4.064, 12.184], [3.02, 2.044, 12.143], [0.106, 6.104, 12.511], [1.588, 3.734, 13.526], [1.696, 0.332, 13.407], [4.549, 0.284, 13.883], [4.504, 3.774, 13.885], [3.014, 6.097, 14.547], [5.918, 2.011, 15.107], [2.881, -0.065, 15.066], [2.87, 4.112, 15.079], [5.644, 6.07, 14.948], [2.84, 2.042, 15.664], [1.119, 4.451, 16.307], [1.062, 7.853, 15.944], [4.958, 4.69, 17.967], [7.894, 4.823, 18.031], [6.971, 7.612, 17.872], [5.958, 10.171, 18.382], [4.039, 7.442, 18.181], [8.921, 10.175, 17.739], [4.088, 3.429, 20.318], [6.984, 3.446, 20.376], [5.987, 6.095, 20.306], [5.032, 8.809, 20.406], [8.887, 6.144, 20.386], [7.94, 8.865, 20.355], [5.043, 4.778, 22.72], [7.934, 4.778, 22.72], [6.97, 7.491, 22.72], [6.007, 10.204, 22.72], [4.08, 7.491, 22.72], [8.897, 10.204, 22.72], [4.08, 3.421, 25.05], [6.97, 3.421, 25.05], [6.007, 6.134, 25.05], [5.043, 8.848, 25.05], [8.897, 6.134, 25.05], [7.934, 8.848, 25.05]]}, "structure_relaxed_by_DFT": {"cell_angstrom": [[5.781, 0.0, 0.0], [0.0, 8.139, 0.0], [0.0, 0.0, 30.55]], "elements": ["O", "O", "O", "Sr", "Hf", "Hf", "Sr", "O", "O", "O", "O", "O", "O", "Sr", "Hf", "Hf", "Sr", "O", "O", "O", "O", "O", "O", "Sr", "Hf", "Hf", "Sr", "O", "O", "O", "O", "O", "O", "Sr", "Hf", "Hf", "Sr", "O", "O", "O", "Ta", "Ta", "Ta", "Ta", "Ta", "Ta", "Ta", "Ta", "Ta", "Ta", "Ta", "Ta", "Ta", "Ta", "Ta", "Ta", "Ta", "Ta", "Ta", "Ta", "Ta", "Ta", "Ta", "Ta"], "positions_angstrom": [[3.882, 8.093, 5.5], [3.882, 4.115, 5.5], [0.201, 2.034, 6.038], [2.731, 6.104, 6.349], [5.54, 0.048, 6.476], [5.539, 4.021, 6.476], [2.749, 2.035, 6.189], [0.145, 6.104, 6.472], [1.655, 3.899, 7.608], [1.655, 0.17, 7.608], [4.643, 0.25, 8.194], [4.643, 3.819, 8.194], [3.046, 6.104, 8.876], [0.161, 2.034, 9.342], [2.835, 8.123, 9.261], [2.835, 4.086, 9.261], [5.63, 6.104, 9.324], [2.79, 2.035, 9.632], [1.257, 4.371, 10.546], [1.257, 7.838, 10.546], [4.128, 7.894, 10.947], [4.112, 4.329, 10.959], [5.701, 2.042, 11.791], [2.725, 6.138, 12.073], [5.769, 8.154, 12.197], [5.746, 4.064, 12.176], [3.026, 2.028, 12.165], [0.084, 6.103, 12.483], [1.597, 3.741, 13.478], [1.682, 0.331, 13.379], [4.542, 0.285, 13.854], [4.515, 3.777, 13.865], [2.993, 6.092, 14.512], [5.938, 2.013, 15.068], [2.872, -0.072, 15.079], [2.85, 4.111, 15.05], [5.636, 6.06, 14.92], [2.794, 2.037, 15.588], [1.122, 4.425, 16.236], [1.034, 7.865, 15.914], [4.888, 4.718, 17.977], [7.862, 4.827, 17.994], [6.925, 7.557, 17.845], [5.95, 10.14, 18.322], [3.988, 7.449, 18.087], [8.894, 10.169, 17.692], [4.047, 3.418, 20.244], [6.959, 3.438, 20.314], [5.946, 6.088, 20.263], [5.012, 8.8, 20.334], [8.845, 6.123, 20.314], [7.918, 8.863, 20.257], [5.012, 4.761, 22.586], [7.903, 4.761, 22.586], [6.939, 7.474, 22.586], [5.976, 10.187, 22.586], [4.049, 7.474, 22.586], [8.866, 10.187, 22.586], [4.049, 3.404, 24.916], [6.939, 3.404, 24.916], [5.976, 6.118, 24.916], [5.012, 8.831, 24.916], [8.866, 6.118, 24.916], [7.903, 8.831, 24.916]]}, "notes_on_the_results": {"warnings": ["The ceramic's top, from which the height is taken, is at its highest O, and 0.26 Å above the bare face's. Of the atoms in its outer 1 Å, 2 of 4 O have risen by 0.16 to 0.26 Å, 1 of 4 O has sunk by 0.48 Å and 2 of 2 Sr have sunk by 0.20 to 0.23 Å. The rest have kept their heights within 0.1 Å."]}, "run_times": ["search of a film's placings with PET-MAD (64 atoms): 63 s on 16 vCPUs (AMD EPYC).", "r²SCAN+rVV10 relaxation of a slab, 5 runs (24 to 64 atoms): 23 to 262 s each on 16 vCPUs (AMD EPYC).", "r²SCAN+rVV10 levels of a slab (64 atoms): 62 s on 16 vCPUs (AMD EPYC)."]}